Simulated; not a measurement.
{"formula": "Cd2ZnO3", "space_group": "Imm2", "property": "band gap under pressure", "method": {"name": "r²SCAN, from cells of slightly less and more volume with the shape and atoms relaxed, at 0 K", "program": "dft", "known_error": "In our tests of r²SCAN on nine mostly stiff crystals without moments, the gap's dE/d ln V was on average 1.0 eV from the measured one and its dE/dP 7 meV per GPa, though a soft crystal's error per GPa can be many times that."}, "notes": ["The remaining notes are on the crystal's structure and ground state.", "The gap of an oxide of Zn, Cd, In or tetravalent Sn in r²SCAN is often half the real one."], "caution": "Some of these results are doubtful; see the notes after them.", "values": {"gap_slope_with_pressure_meV_per_GPa": -1.2, "gap_slope_with_log_volume_eV": 0.14, "least_direct_gap_slope_with_log_volume_eV": 0.14, "hydrostatic_bulk_modulus_GPa": 119}, "structure": {"cell": {"a": 3.42, "b": 10.414, "c": 4.924}, "sites": [["Cd", "4d", 0, 0.3369, 0], ["Zn", "2a", 0, 0, 0.0044], ["O", "2b", 0, 0.5, 0.7157], ["O", "4d", 0, 0.1548, 0.7773]], "relaxed_in": "r²SCAN", "starting_structure": "a calculated one from the Alexandria database"}, "ground_state": {"method": "r²SCAN", "program": "dft", "energy_above_hull_meV_per_atom": 77, "band_gap_eV": 0.23, "magnetic_order": "none"}, "notes_on_the_results": {"notes": ["With 1% less and more volume (steps of 0.01 in ln V), and the shape and atoms relaxed, the pressure changes by +1.22 and −1.16 GPa, which is a bulk modulus of 119 GPa. Each 1% of volume changes a by 0.41%, b by 0.30% and c by 0.29%.", "The r²SCAN gap changes by −2 meV when squeezed and by +1 meV when stretched, so dE/d ln V is 0.14 eV and dE/dP is −1.2 meV per GPa.", "The gap stays direct, so the least direct gap has nearly the same slope.", "A slope of under 1 eV in the volume is within the method's error, so even its sign is unsure."]}, "run_times": {"this_property": ["r²SCAN relaxation in a fixed cell, 8 runs (6 atoms, 480 k-points): from 10 s (2 steps) to 17 s (4 steps) on 4 vCPUs (AMD EPYC), summing to 1.8 min.", "r²SCAN single point with band energies, 3 runs (6 atoms, 243 k-points): from 14 s (bands at 210 k-points) to 18 s (bands at 233 k-points) on 4 vCPUs (AMD EPYC), summing to 47 s.", "Together these used 10 vCPU-minutes."]}}